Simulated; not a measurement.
{"formula": "Ba2Ti6O11N2", "space_group": "Cm", "property": "effective masses", "method": {"name": "r²SCAN without spin–orbit coupling or phonons, as the bare bands' conductivity masses, averaged over each edge's carriers at 300 K", "program": "The DFT code and BoltzTraP2 26.3.1", "known_error": "We have no test on bands as narrow as its holes', whose masses depend strongly on the functional, and whose real carriers often hop as small polarons, while in our tests the electrons' masses of 12 semiconductors were 8% off HSE06's."}, "notes": ["A carrier's mass is the harmonic mean over directions.", "The distance to the next band is the least at one k-point, among the states within 0.1 eV of the edge.", "Values are capped at 50 mₑ. A heavier mass is only rough, and the interpolation's noise can make it far too light.", "Coordinates of k are in the reciprocal axes of the conventional cell.", "The remaining notes are on the crystal's structure and ground state.", "The gap in r²SCAN is typically 20 to 30% too narrow, by our tests."], "caution": "The crystal's structure or ground state is in some doubt; see the notes after the results.", "values": {"electron_mass_mₑ": 2.4, "electron_masses_by_direction_mₑ": {"along b": 0.83, "at 21° from the normal to the ab plane": 43, "at 7° from [10−1]": "over 50"}, "electron_density_of_states_mass_mₑ": 5.1, "effective_density_of_conduction_states_at_300_K_per_cm3": 2.9e+20, "conduction_bottom_at": "Γ", "distance_to_the_next_conduction_band_eV": 0.28, "hole_mass_mₑ": 4.1, "hole_masses_by_direction_mₑ": {"along b": 2.0, "at 3° from the normal to the bc plane": 5.5, "at 3° from c": 21}, "hole_density_of_states_mass_mₑ": 7.9, "effective_density_of_valence_states_at_300_K_per_cm3": 5.6e+20, "valence_top_at": "near k = (0.98, 0.35, −0.44)", "distance_to_the_next_valence_band_eV": 0.15}, "structure": {"cell": {"a": 15.214, "b": 3.919, "c": 9.119, "beta": 98.45}, "sites": [["Ba", "2a", 0, 0, 0], ["Ba", "2a", 0.0974, 0, 0.5403], ["Ti", "2a", 0.3085, 0, 0.0151], ["Ti", "2a", 0.3785, 0, 0.3369], ["Ti", "2a", 0.4211, 0, 0.6752], ["Ti", "2a", 0.667, 0, 0.8641], ["Ti", "2a", 0.722, 0, 0.2099], ["Ti", "2a", 0.7895, 0, 0.542], ["O", "2a", 0.1873, 0, 0.8837], ["O", "2a", 0.3875, 0, 0.8642], ["O", "2a", 0.4216, 0, 0.1554], ["O", "2a", 0.4787, 0, 0.4783], ["O", "2a", 0.5533, 0, 0.7723], ["O", "2a", 0.6242, 0, 0.0649], ["O", "2a", 0.6819, 0, 0.3907], ["O", "2a", 0.7164, 0, 0.6852], ["O", "2a", 0.7918, 0, 0.0083], ["O", "2a", 0.8513, 0, 0.3455], ["O", "2a", 0.9155, 0, 0.6645], ["N", "2a", 0.2546, 0, 0.197], ["N", "2a", 0.312, 0, 0.5362]], "relaxed_in": "r²SCAN", "starting_structure": "a calculated one from the Alexandria database"}, "ground_state": {"method": "r²SCAN", "program": "dft", "energy_above_hull_meV_per_atom": 16, "magnetic_order": "none"}, "notes_on_the_results": {"notes": ["Electrons, whose edge lies at Γ: 0.83 mₑ along b, 42.8 at 21° from the normal to the ab plane and 53 at 7° from [10−1], with a harmonic mean of 2.41. Their density-of-states mass, with all bands and valleys, is 5.06 mₑ. At the edge's own wavevector, the next band lies 0.33 eV higher. Among the states within 0.1 eV of the edge, that vertical distance falls to about 0.28 eV.", "The remaining notes are on the crystal's structure and ground state.", "Learned potentials relaxed some other structures of this formula and put them higher, and DFT didn't calculate them, so one may still be lower."]}, "run_times": {"this_property": ["r²SCAN single point with band energies, 5 runs (21 atoms, 36 k-points): from 18 s (bands at 64 k-points) to 45 s (bands at 320 k-points) on 16 vCPUs (AMD EPYC), summing to 2.9 min.", "r²SCAN single point with band energies (21 atoms, 36 k-points, bands at 1 k-point): 15 s on 4 vCPUs (AMD EPYC).", "BoltzTraP2, band interpolation and Boltzmann transport (21 atoms, 6 bands, 578 irreducible k-points): 7 s on 4 vCPUs (AMD EPYC).", "Together these used 48 vCPU-minutes."]}}